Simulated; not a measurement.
{"formula": "AlN", "crystal": "AlN", "space_group": "P6_3mc", "property": "how much a point defect lowers the lattice thermal conductivity", "of": {"defect": "Sn on Al's site", "site": "2b (0.3333, 0.6667, 0.0017)", "charge": 1, "unpaired_electrons": 0, "guest's_distance_from_that_site_in_r²SCAN_Å": 0.02, "masses_amu": {"Sn": 118.7, "Al": 27.0}, "1e20_per_cm3_as_percent_of_the_atoms": 0.1}, "series": ["Defects on Al's site in AlN, at a charge of +1, as scatterers of heat", "Sn on Al's site in AlN, at each charge, as a scatterer of heat", "Sn on Al's site in different crystals, at a charge of +1, as a scatterer of heat"], "method": {"programs": "VASP 6.6.1 for the forces, phono3py 4.13 for three-phonon scattering and the Boltzmann equation, FourPhonon 1.3 for four-phonon scattering, and our own scripts for the sum over the three lowest branches, isotope scattering (by Tamura's formula), relaxations, force constants and T-matrix", "steps": ["The defect's spin and starting structure were taken from a separate search of ours in VASP, among several structures. By that search's energies in r²SCAN, set against HSE06's band edges, this is its stable charge for Fermi levels from 0 to 4.56 eV above the valence-band top, in a gap of 5.6 eV.", "It was relaxed in r²SCAN in supercells of 72 and 192 sites, and from r²SCAN's structure in HSE06 and in PBEsol in 72, each at that method's own lattice constants, in a uniform background charge. Since one k-point can distort a defect in the small supercell, r²SCAN relaxed it there with 3 symmetric ones, and the force that one alone then leaves was taken out of the other two methods' relaxations. Its distances and stretching constants are given for the large supercell in r²SCAN, and for the small one in the other two.", "In each of those, force constants were calculated for the guest and its first neighbours, and for any far-moved or spin-bearing atoms and their neighbours, by moves of ±0.02 Å, with symmetry used for equivalent atoms. In r²SCAN's small supercell that was done for the nearest 18 atoms, out to about the second neighbours, and every method takes the outer ones' part from there. HSE06 and PBEsol take the change from the small supercell to the large one from r²SCAN. Further out, to about 9 Å, the change in the force constants comes from the defect's strain and the pure crystal's third-order constants.", "Each phonon's rate of scattering is the T-matrix's, which holds to all orders for one defect in an endless crystal (after Mingo and others, 2010). It's averaged over the defect's orientations, multiplied by the concentration, and added to the phonon's other rates. A rate that is given for a frequency is a weighted mean over the phonons within about 12% of it, each scaled to it as the fourth power (or within about 20% and as the square, for the pure crystal's). So near a sharp resonance it can be far from the rate at that very frequency. Mass and bonds interfere, so their separate parts don't add up to the whole. A resonance here is a frequency at which one scattering channel's phase shift rises through an odd multiple of π/2, where that channel scatters as strongly as it can. It may be sharp or very broad, and is counted only if the shift goes on by at least 0.1π before it falls back. The shifts are found with the crystal's spectrum smoothed over about 0.2% of its highest frequency, so a resonance that needs a sharper feature of that spectrum, such as a flat band's edge, isn't counted. In 200 tests on coarser grids of frequencies and wavevectors, 96% gave the same result within 3%. In the others the lowest resonance moved by up to 60%, or was found on only one grid.", "The pure crystal was relaxed in each method, at 0 K and with no thermal expansion. HSE06's was relaxed in r²SCAN with the hybrid's change in the forces and stress added, as found in a supercell of 72 atoms.", "Its harmonic force constants come from moving each atom by ±0.02 Å, in r²SCAN in a supercell of 192 atoms. HSE06's and PBEsol's are those, plus the method's own difference from r²SCAN in 72 atoms. Each supercell has one k-point, away from Γ, and a cutoff of 420 eV. The dipoles' long-range part has VASP's Born charges in PBEsol, and the electronic permittivity in r²SCAN from our DFT code. It's multiplied by 1.01 in HSE06 and 0.92 in PBEsol, as fitted to their distant force constants.", "Its third- and fourth-order constants were fitted to the forces in small, randomly shaken supercells, in r²SCAN and in PBEsol. HSE06 has no fit of its own. It takes r²SCAN's, with the third order multiplied by 0.99, the ratio of the two methods' cubic forces in one shaken supercell.", "The conductivity is the lattice's alone, with three-phonon, four-phonon and natural isotope scattering, and is a mean over directions unless one is named. Relaxation times were summed over a mesh of 10,625 wavevectors, except in the three lowest branches, which our own script summed over 6,000 distinct ones that crowd towards Γ. There the three- and four-phonon rates are interpolated, with the three-phonon ones near Γ calculated on meshes two and four times as fine. For longer waves than were calculated, both are taken to fall as the square of the frequency. What the full solution of the Boltzmann equation adds to the relaxation times' result was taken from a mesh of 2,025 wavevectors, and the tunnelling between branches was added."], "known_error": "This method missed our pass mark against measurements at 300 K. For 11 impurities that give few free carriers, r²SCAN's added thermal resistivity is typically off by a factor of 1.6, either way, where the mark was 1.5. The worst three are off by 2.5 to 3, and the conductivity itself typically by 22%. Of 21 pairs of their samples that differ clearly, 15 are in the right order. A twelfth impurity gave no result. It's much worse for dopants that give free carriers. For five in Si, 3C-SiC and GaN, the measured added resistivity is typically four times r²SCAN's, and can be far more, probably because the carriers' own scattering is left out. So these values aren't those of a crystal with that many free carriers. The change in the force constants is cut off beyond the nearest atoms, in every method alike. Against r²SCAN's own forces for a frozen sound wave, on ten dopants, that put the bonds' part of the scattering off by about 10% in the middle of the acoustic band, and by a typical factor of 1.5 (2.7 at worst) at the lowest frequencies tested, either way. Against published calculations of 12 defects, r²SCAN's added resistivity is within 40% for nine. For three shallow dopants it's about two to four times smaller than theirs, which we haven't explained."}, "results": {"r²SCAN": {"mean_conductivity_at_300_K_without_free_carriers_W_per_m_K": {"pure": 339, "1e17 per cm³": 337, "1e18 per cm³": 323, "1e19 per cm³": 259, "1e20 per cm³": 132, "1e21 per cm³": 39.2}, "defects_per_cm3_that_lower_it_by": {"a tenth": 2.6e+18, "half": 5.3e+19}, "with_1e20_defects_per_cm3": {"fall_at_300_K_percent": 61, "added_thermal_resistivity_at_300_K_m_K_per_kW": 4.6, "conductivity_at_300_K_with_part_of_the_scattering_W_per_m_K": {"the change of mass alone": 137, "the change of the bonds alone": 270}, "other_conductivities_W_per_m_K": {"across c, at 300 K": {"pure": 347, "with_defects": 132}, "along c, at 300 K": {"pure": 324, "with_defects": 134}, "at 200 K": {"pure": 724, "with_defects": 175}, "at 400 K": {"pure": 219, "with_defects": 107}, "at 600 K": {"pure": 129, "with_defects": 76.9}, "with boundaries that limit free paths to 20 nm, at 300 K": {"pure": 36.8, "with_defects": 29.5}, "with boundaries that limit free paths to 100 nm, at 300 K": {"pure": 103, "with_defects": 60.5}, "with boundaries that limit free paths to 1000 nm, at 300 K": {"pure": 227, "with_defects": 92.2}}, "below_which_half_of_the_heat_is_carried_by_relaxation_times_at_300_K": {"frequency_THz": {"pure": 5.4}, "free_path_nm": {"pure": 280}}, "mean_scattering_rates_of_phonons_at_300_K_per_ns": {"2 THz": {"by_the_defects": 2.3, "by_their_mass_alone": 1.8, "by_their_bonds_alone": 0.056, "in_the_pure_crystal": 3.2}, "3 THz": {"by_the_defects": 27, "by_their_mass_alone": 17, "by_their_bonds_alone": 0.38, "in_the_pure_crystal": 7.0}, "4 THz": {"by_the_defects": 340, "by_their_mass_alone": 150, "by_their_bonds_alone": 1.5, "in_the_pure_crystal": 13}, "6 THz": {"by_the_defects": 110, "by_their_mass_alone": 150, "by_their_bonds_alone": 15, "in_the_pure_crystal": 32}, "8 THz": {"by_the_defects": 73, "by_their_mass_alone": 58, "by_their_bonds_alone": 51, "in_the_pure_crystal": 63}, "12 THz": {"by_the_defects": 68, "by_their_mass_alone": 69, "by_their_bonds_alone": 17, "in_the_pure_crystal": 150}}}, "lowest_resonance": {"frequency_THz": 4.2}, "the_guest's_neighbours": [{"to": "3 N", "distance_Å": 2.03, "stretching_constant_eV_per_Å2": 13.8}, {"to": "1 N", "distance_Å": 2.05, "stretching_constant_eV_per_Å2": 12.2}], "Al's_neighbours_in_the_pure_crystal": [{"to": "3 N", "distance_Å": 1.89, "stretching_constant_eV_per_Å2": 9.0}, {"to": "1 N", "distance_Å": 1.9, "stretching_constant_eV_per_Å2": 8.2}], "principal_stiffnesses_against_moving_that_atom_alone_eV_per_Å2": {"Sn": [25.6, 28.9, 28.9], "Al in the pure crystal": [20.8, 23.0, 23.0]}}, "HSE06": {"mean_conductivity_at_300_K_without_free_carriers_W_per_m_K": {"pure": 334, "1e17 per cm³": 333, "1e18 per cm³": 319, "1e19 per cm³": 256, "1e20 per cm³": 131, "1e21 per cm³": 39.0}, "defects_per_cm3_that_lower_it_by": {"a tenth": 2.7e+18, "half": 5.4e+19}, "with_1e20_defects_per_cm3": {"fall_at_300_K_percent": 61, "added_thermal_resistivity_at_300_K_m_K_per_kW": 4.6, "conductivity_at_300_K_with_part_of_the_scattering_W_per_m_K": {"the change of mass alone": 136, "the change of the bonds alone": 271}, "other_conductivities_W_per_m_K": {"across c, at 300 K": {"pure": 342, "with_defects": 130}, "along c, at 300 K": {"pure": 320, "with_defects": 133}, "at 200 K": {"pure": 712, "with_defects": 174}, "at 400 K": {"pure": 216, "with_defects": 106}, "at 600 K": {"pure": 127, "with_defects": 76.3}, "with boundaries that limit free paths to 20 nm, at 300 K": {"pure": 36.8, "with_defects": 29.4}, "with boundaries that limit free paths to 100 nm, at 300 K": {"pure": 102, "with_defects": 60.1}, "with boundaries that limit free paths to 1000 nm, at 300 K": {"pure": 224, "with_defects": 91.4}}, "below_which_half_of_the_heat_is_carried_by_relaxation_times_at_300_K": {"frequency_THz": {"pure": 5.3}, "free_path_nm": {"pure": 280}}, "mean_scattering_rates_of_phonons_at_300_K_per_ns": {"2 THz": {"by_the_defects": 2.3, "by_their_mass_alone": 1.9, "by_their_bonds_alone": 0.053, "in_the_pure_crystal": 3.3}, "3 THz": {"by_the_defects": 27, "by_their_mass_alone": 17, "by_their_bonds_alone": 0.36, "in_the_pure_crystal": 7.1}, "4 THz": {"by_the_defects": 320, "by_their_mass_alone": 160, "by_their_bonds_alone": 1.4, "in_the_pure_crystal": 14}, "6 THz": {"by_the_defects": 110, "by_their_mass_alone": 140, "by_their_bonds_alone": 13, "in_the_pure_crystal": 32}, "8 THz": {"by_the_defects": 74, "by_their_mass_alone": 59, "by_their_bonds_alone": 47, "in_the_pure_crystal": 65}, "12 THz": {"by_the_defects": 67, "by_their_mass_alone": 69, "by_their_bonds_alone": 16, "in_the_pure_crystal": 150}}}, "lowest_resonance": {"frequency_THz": 4.3}, "the_guest's_neighbours": [{"to": "3 N", "distance_Å": 2.02, "stretching_constant_eV_per_Å2": 14.3}, {"to": "1 N", "distance_Å": 2.04, "stretching_constant_eV_per_Å2": 12.3}], "Al's_neighbours_in_the_pure_crystal": [{"to": "3 N", "distance_Å": 1.89, "stretching_constant_eV_per_Å2": 8.8}, {"to": "1 N", "distance_Å": 1.9, "stretching_constant_eV_per_Å2": 7.9}], "principal_stiffnesses_against_moving_that_atom_alone_eV_per_Å2": {"Sn": [25.8, 29.3, 29.3], "Al in the pure crystal": [20.6, 22.8, 22.8]}}, "PBEsol": {"mean_conductivity_at_300_K_without_free_carriers_W_per_m_K": {"pure": 308, "1e17 per cm³": 307, "1e18 per cm³": 294, "1e19 per cm³": 237, "1e20 per cm³": 122, "1e21 per cm³": 36.0}, "defects_per_cm3_that_lower_it_by": {"a tenth": 2.7e+18, "half": 5.5e+19}, "with_1e20_defects_per_cm3": {"fall_at_300_K_percent": 61, "added_thermal_resistivity_at_300_K_m_K_per_kW": 5.0, "conductivity_at_300_K_with_part_of_the_scattering_W_per_m_K": {"the change of mass alone": 126, "the change of the bonds alone": 246}, "other_conductivities_W_per_m_K": {"across c, at 300 K": {"pure": 314, "with_defects": 120}, "along c, at 300 K": {"pure": 297, "with_defects": 125}, "at 200 K": {"pure": 644, "with_defects": 159}, "at 400 K": {"pure": 201, "with_defects": 98.3}, "at 600 K": {"pure": 118, "with_defects": 71.0}, "with boundaries that limit free paths to 20 nm, at 300 K": {"pure": 35.5, "with_defects": 28.5}, "with boundaries that limit free paths to 100 nm, at 300 K": {"pure": 97.6, "with_defects": 57.9}, "with boundaries that limit free paths to 1000 nm, at 300 K": {"pure": 211, "with_defects": 87.5}}, "below_which_half_of_the_heat_is_carried_by_relaxation_times_at_300_K": {"frequency_THz": {"pure": 5.2}, "free_path_nm": {"pure": 260}}, "mean_scattering_rates_of_phonons_at_300_K_per_ns": {"2 THz": {"by_the_defects": 2.8, "by_their_mass_alone": 2.3, "by_their_bonds_alone": 0.072, "in_the_pure_crystal": 3.7}, "3 THz": {"by_the_defects": 39, "by_their_mass_alone": 22, "by_their_bonds_alone": 0.49, "in_the_pure_crystal": 7.8}, "4 THz": {"by_the_defects": 400, "by_their_mass_alone": 210, "by_their_bonds_alone": 1.8, "in_the_pure_crystal": 15}, "6 THz": {"by_the_defects": 86, "by_their_mass_alone": 110, "by_their_bonds_alone": 24, "in_the_pure_crystal": 36}, "8 THz": {"by_the_defects": 80, "by_their_mass_alone": 65, "by_their_bonds_alone": 39, "in_the_pure_crystal": 70}, "12 THz": {"by_the_defects": 63, "by_their_mass_alone": 65, "by_their_bonds_alone": 14, "in_the_pure_crystal": 180}}}, "lowest_resonance": {"frequency_THz": 4.0}, "the_guest's_neighbours": [{"to": "3 N", "distance_Å": 2.03, "stretching_constant_eV_per_Å2": 13.4}, {"to": "1 N", "distance_Å": 2.05, "stretching_constant_eV_per_Å2": 11.4}], "Al's_neighbours_in_the_pure_crystal": [{"to": "3 N", "distance_Å": 1.89, "stretching_constant_eV_per_Å2": 8.8}, {"to": "1 N", "distance_Å": 1.9, "stretching_constant_eV_per_Å2": 7.9}], "principal_stiffnesses_against_moving_that_atom_alone_eV_per_Å2": {"Sn": [23.9, 27.0, 27.0], "Al in the pure crystal": [19.6, 21.8, 21.8]}}}, "agreement": "At 300 K, 1e20 of these defects per cm³ lower the mean conductivity by 61% in r²SCAN, 61% in HSE06 and 61% in PBEsol. So the methods agree closely on the added resistivity, whose largest value is 1.08 times the smallest. Beside that of the Al that it replaces, the guest's mean stiffness is 25% higher in r²SCAN, 27% higher in HSE06 and 23% higher in PBEsol. In every method the change of mass alone scatters more than that of the bonds. The lowest resonance is at 4.2 THz in r²SCAN, 4.3 THz in HSE06 and 4.0 THz in PBEsol.", "structure": {"host": {"cell_in_Å": {"r²SCAN": {"a": 3.105, "c": 4.976}, "HSE06": {"a": 3.104, "c": 4.975}, "PBEsol": {"a": 3.113, "c": 4.982}}, "sites_in_r²SCAN": [["Al", "2b", 0.3333, 0.6667, 0.0017], ["N", "2b", 0.3333, 0.6667, 0.3833]], "starting_structure": "a measured one from the Crystallography Open Database"}, "the_guest's_place_in_r²SCAN_as_fractions_of_the_cell": [0.334, 0.667, 0.999], "nearby_atoms_in_r²SCAN_in_Å_from_the_guest_with_x_along_a_and_y_in_the_plane_of_a_and_b": [["Sn", 0.0, 0.0, 0.0], ["N", 1.67, -0.97, -0.63], ["N", 0.0, 1.93, -0.63], ["N", -1.67, -0.96, -0.63], ["N", 0.0, 0.0, 2.05], ["N", 0.0, 0.0, -3.03], ["Al", 1.58, -0.92, -2.54], ["Al", 0.0, 1.83, -2.54], ["Al", -1.59, -0.92, -2.54], ["Al", 1.59, -0.92, 2.56], ["Al", 0.0, 1.83, 2.56], ["Al", -1.59, -0.92, 2.56], ["Al", -1.59, 2.74, 0.02], ["Al", 1.58, -2.74, 0.02], ["Al", 3.16, 0.0, 0.02], ["Al", 1.58, 2.74, 0.02], ["Al", -3.16, 0.0, 0.02], ["Al", -1.58, -2.74, 0.02]]}, "notes": {"on all the methods": ["These values are for this defect alone, spread at random, with no clusters or precipitates. The higher concentrations may be far more than the crystal can dissolve.", "A charged defect comes with free carriers or with other defects that balance its charge, and their own scattering is left out, as is any heat that carriers conduct. For a shallow dopant, the free carriers can scatter more than the dopant does.", "The charge's pull on the ions is included only within the supercell. In 16 tests in r²SCAN, carrying it on to 11 Å by Coulomb's law typically raised the added resistivity by about 10% (from −4 to +21%), so it's probably a little low here, unless other charges screen that pull. The rates at the lowest frequencies typically rose by half, and at most nearly threefold, while some others fell. In 56 more tests it moved the lowest resonance by over 10% in about a tenth, and at most by a factor of two.", "Spin–orbit coupling is left out.", "In r²SCAN, the added resistivity at 1e20 per cm³ changes by 1.8% without the finest mesh of wavevectors, by relaxation times, and by 0.37% if the second neighbours' own force constants come from the strain alone.", "The pure crystal's own force constants and scattering rates were calculated once beforehand, in 203 core-hours, which the runs below leave out.", "VASP prints its BRMIX warning once in a charged cell's first, rough run, since that starts from neutral atoms' density. That one is harmless."]}, "run_times": ["r²SCAN relaxation in VASP, 2 runs (72 to 192 atoms): 315 to 549 s each on 32 vCPUs (Intel Xeon).", "r²SCAN relaxation in VASP (72 atoms): 68 s on 16 vCPUs (AMD EPYC).", "r²SCAN force constants in VASP (72 atoms): 1,620 s on 16 vCPUs (AMD EPYC).", "the change in the force constants, and the supercell's stability, 4 runs: 1 to 2 s each on 4 vCPUs (AMD EPYC).", "r²SCAN force constants in VASP, 2 runs (192 atoms): 1,120 to 2,056 s each on 32 vCPUs (AMD EPYC).", "the T-matrix, and the Boltzmann equation in phono3py, 3 runs: 202 to 338 s each on 16 vCPUs (AMD EPYC, Intel Xeon).", "the scattering's phase shifts, for any resonances, 3 runs: 72 to 95 s each on 16 vCPUs (AMD EPYC).", "HSE06 relaxation in VASP (72 atoms): 338 s on 16 vCPUs (AMD EPYC).", "HSE06 force constants in VASP (72 atoms): 1,537 s on 16 vCPUs (AMD EPYC).", "PBEsol relaxation in VASP (72 atoms): 72 s on 16 vCPUs (Intel Xeon).", "PBEsol force constants in VASP (72 atoms): 272 s on 16 vCPUs (Intel Xeon)."]}